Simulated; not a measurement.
{"formula": "Mg2CoIr5B2", "space_group": "P4/mbm", "property": "surface energy and work function", "of": {"face": "(0 0 1)", "termination": "half a plane of Mg2CoB2, with 5 Ir at 1.45 Å beneath it as cut"}, "method": {"name": "r²SCAN on a slab", "program": "dft", "known_error": "In our r²SCAN tests on four faces of Fe and Ni, work functions were 0.25 to 1.0 eV too low, and Fe's mean surface energy matched measurement; other magnets' are untested."}, "notes": ["The slab was started in the crystal's magnetic order, and no other was tried at the face.", "The surface stress is rough: in our test on one face of a metal, it went from 0.8 to 1.9 N/m with the mesh and the thickness.", "The moments are sizes, for each element's outermost atoms, however deep those lie. Each is within a sphere whose radius is about 0.4 of its atom's shortest bond, so a change in that bond at the face changes the value by that alone.", "The cut leaves half of one plane on each side, and a face that ends in a whole plane can have very different values.", "The cut breaks 22.8 Mg–Ir (2.75 to 2.93 Å), 13.7 Ir–B (2.15 to 2.22 Å), 11.4 Ir–Ir (2.91 Å), 9.1 Co–Ir (2.57 Å), 4.6 Mg–B (2.88 Å), 4.6 Mg–Mg (2.91 Å) and 2.3 Co–Co (2.91 Å) bonds per nm², for the two new faces together.", "The slab is bare and stoichiometric. A learned potential (PET-OMat) chose its cut and starting positions, from which r²SCAN relaxed it. A reconstruction may have been missed, and no other thickness was tried.", "The values leave out spin–orbit coupling.", "The remaining notes are on the crystal's structure and ground state.", "r²SCAN can give a metal moments that are too large, or that the real one lacks, and can choose the wrong order."], "values": {"surface_energy_J_per_m2": 2.65, "work_function_eV": 4.03, "tensile_surface_stress_averaged_over_directions_N_per_m": 1.5, "outer_atoms_move_out_from_slab_middle_A": {"Mg": -0.1, "Co": -0.26, "B": -0.25}, "moment_within_spheres_of_topmost_atoms_μB": {"Co": 2.17}, "their_moment_within_spheres_in_the_crystal_μB": {"Co": 2.3}}, "structure": {"cell": {"a": 9.376, "c": 2.908}, "sites": [["Mg", "4g", 0.1764, 0.6764, 0], ["Co", "2a", 0, 0, 0], ["Ir", "2c", 0, 0.5, 0.5], ["Ir", "8j", 0.0713, 0.2144, 0.5], ["B", "4g", 0.3735, 0.8735, 0]], "relaxed_in": "r²SCAN", "starting_structure": "a calculated one from the Materials Project", "slab": {"atoms": 80, "thickness_A": 11.6, "surface_cell": {"a": 9.38, "b": 9.38, "gamma": 90.0}}}, "ground_state": {"method": "r²SCAN", "program": "dft", "energy_above_hull_meV_per_atom": 0, "magnetic_order": "antiferromagnetic"}, "notes_on_the_results": {"notes": ["Another cut of this face gives 2.72 J/m², as the mean of its two sides."]}, "run_times": {"this_property": ["The learned potential PET-OMat, first guess at the structure, which DFT may not use (40 atoms): 9 s on 4 vCPUs (Intel Xeon).", "The learned potential PET-OMat, screening and relaxations of candidate slabs, 3 runs (at most 96 atoms): from 37 s (1 face) to 72 s (3 faces) on 16 vCPUs (Intel Xeon), summing to 2.5 min.", "r²SCAN relaxation in a fixed cell, 5 runs (80 atoms, spin-polarised, cell with vacuum, 6 steps): from 92 s (16 k-points) to 46 min (28 k-points) on 16 vCPUs, summing to 69 min.", "r²SCAN single point, 8 runs (spin-polarised): from 98 s (80 atoms, 36 k-points, cell with vacuum) to 9.9 min (80 atoms, 50 k-points, cell with vacuum) on 16 vCPUs, summing to 36 min.", "Together these used 29 vCPU-hours.", "These runs were for 5 cuts of its faces together."]}}